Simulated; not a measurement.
{"step": "CH2CHCH2O* → CH2CHCH2* + O*", "face": "Co(0001)", "about": "Part of a network of reactions for the thermal atomic layer deposition of Co on itself. The slab was cut from the crystal at rev-vdW-DF2's lattice (a = 2.478, c = 4.003 Å), and is 6.0 Å thick, with its lowest 50% of atoms held. It's a magnet in rev-vdW-DF2, with up to 1.7 μB on an atom, and the learned potentials that proposed its structures take no spin. In rev-vdW-DF2's tests of this slab with Cl, CO and an adatom, a finer k-mesh than the energies' moved an energy of adsorption by up to 0.02 eV (1.2%), a wider cell (where the site was the same) by 0.01 eV (0.7%), and more held layers by 0.02 eV (0.9%), where the percentages are of those energies' mean size. r²SCAN+rVV10 makes the clean slab a stronger magnet than rev-vdW-DF2 does (1.80 μB an atom against 1.67), and can stand apart on it: counted from CH₄ and H₂, it puts a C atom 0.67 eV higher, against at most 0.13 on the pure metals without spin.", "method": "Plane-wave PAW DFT in our DFT code. rev-vdW-DF2 made the structures and vibrations, from starts that learned potentials proposed, and r²SCAN+rVV10, optB88-vdW and RPBE are single points on those structures. optB88-vdW is close kin to rev-vdW-DF2, so their agreement shows little, and RPBE has no dispersion, so it binds large fragments too weakly. A star marks what is adsorbed. Each fragment is alone in its cell on a clean face, where a film that grows is crowded and rough. Energies are electronic, with no zero-point energy unless they say so. The slab is Co64, with its lowest 32 atoms held, in a cell of 0.85 nm² by 22.5 Å, with a dipole correction. Its k-mesh is 2×2 shifted for structures and 3×3 shifted for energies, which are extrapolated from a Gaussian smearing of 0.2 eV. Each energy had a search for lower electronic states. rev-vdW-DF2's also tested for a magnet, and the other methods have spin only where it found one. Wavenumbers are with the slab held still, so by the reduced mass the stretch of a bond to one of its atoms is too low, by up to about half where that atom is much the lighter. Reactants and products are each at their lowest found, and apart, from runs that aren't among those timed here. Atoms count as bonded within 1.22 times the sum of their covalent radii plus 0.1 Å, and hollows of different stacking aren't told apart.", "search": "The learned potential PET-MAD began 18 scans and 40 guesses with the bonds half made, and refined the lowest, which it also tried at 24 other places. Another learned potential climbed from 32 copies of the lowest tops. DFT tried 3 of the lowest paths, and a lower one may exist. Moves between sites and conformers are taken to be faster than the step. One calculator jumped between all these structures, which is the likely cause of any warning on its trajectory's energy.", "known_errors": ["Against 15 barriers of small molecules on Ru, Rh, Ir and NiAl, derived from measurements (three are those of functionals that match molecular beams, one of them RPBE), the mean absolute error was 0.41 eV (46% of the mean size) in rev-vdW-DF2, 0.50 (55%) in r²SCAN+rVV10, 0.35 (39%) in optB88-vdW and 0.16 (18%) in RPBE. On average rev-vdW-DF2 put the 7 from the gas 0.56 eV (77%) too low, the 5 splittings on the surface 0.29 eV (31%) too low and the 3 recombinations 0.28 eV (22%) too high. In rev-vdW-DF2, 29 differences between them of over 0.2 eV (0.87 on average) were 58% off, and 86% had the right sign. So rev-vdW-DF2 missed our pass mark (0.2 eV and 25%, with differences under 50% off and 85% right in sign). RPBE met it. Trends between faces are barely tested. No measured case had a halogen, a precursor or a large ligand, or was on Mo or a silicide.", "A random 162 steps were searched again on PET-MAD alone, about three times as hard and from another seed. In rev-vdW-DF2 its top was over 0.1 eV lower (about 14% of a typical barrier) in 24, and that much higher in 11. Only 10 of the lower ones were converged saddles that lead to the products, and those were at most 0.5 eV lower.", "As a test of the program alone, VASP made r²SCAN+rVV10 single points on the same structures for 1099 steps of smaller fragments without spin. Its barriers differed from our DFT code's by a mean 0.004 eV (0.6% of their mean size), and by at most 0.03."], "outcome": "The top is a saddle that was converged on DFT's forces, with a negative curvature along its mode. DFT relaxations from its two sides gave the structures before and after it. Those could stop at 0.05 eV/Å, so either may be a shelf and no true minimum.", "top_above_the_reactants_eV": {"rev-vdW-DF2": 0.47, "r²SCAN+rVV10": 0.58, "optB88-vdW": 0.45, "RPBE": 0.49, "range": "0.13 eV, 26% of their mean size (0.13 eV without RPBE)"}, "reaction_energy_eV": {"rev-vdW-DF2": -0.81, "r²SCAN+rVV10": -0.89, "optB88-vdW": -0.74, "RPBE": -0.7, "range": "0.19 eV, 24% of their mean size (0.15 eV without RPBE)", "signs": "agree"}, "rates": {"about": "By transition-state theory, at kT/h over the highest in free energy of the top and the two sides, with no tunnelling, diffusion or count of equivalent paths. Where two fragments meet, a constant is per site, and is to be multiplied by both coverages. The adsorbate's atoms vibrate harmonically on a rigid slab, with imaginary modes and those under 50 cm⁻¹ raised to that, which understates the entropy of what is loosely bound.", "°C": [200, 300, 400], "forward": {"rev-vdW-DF2_zero_point_change_to_the_top_eV": -0.07, "rev-vdW-DF2_prefactor_over_the_top_at_300_°C_per_s": "9.6e+12", "log10_rate_constant_per_s": {"rev-vdW-DF2": [8.6, 9.5, 10.0], "r²SCAN+rVV10": [7.4, 8.5, 9.2], "optB88-vdW": [8.9, 9.6, 10.2], "RPBE": [8.4, 9.3, 9.9], "range": [1.5, 1.1, 1.0], "range_without_RPBE": [1.5, 1.1, 1.0]}}, "backward": {"rev-vdW-DF2_zero_point_change_to_the_top_eV": 0.02, "rev-vdW-DF2_prefactor_over_the_top_at_300_°C_per_s": "1.0e+13", "log10_rate_constant_per_s": {"rev-vdW-DF2": [-1.0, 1.5, 3.2], "r²SCAN+rVV10": [-3.0, -0.2, 1.8], "optB88-vdW": [0.0, 2.3, 3.9], "RPBE": [0.0, 2.3, 3.9], "range": [3.0, 2.5, 2.1], "range_without_RPBE": [3.0, 2.5, 2.1]}}}, "in_rev-vdW-DF2": {"apart": {"CH2CHCH2O*": "C to 3 Co; C to 1 Co; O to 3 Co", "CH2CHCH2*": "C to 3 Co (×2); C to 1 Co", "O*": "O to 3 Co"}, "along_the_path": {"before": {"eV_against_the_top_on_the_structures_mesh": -0.46, "parting_C6–O9_Å": 1.46, "bonded": "C to 3 Co; C to 1 Co; O to 3 Co"}, "top": {"eV_against_the_top_on_the_structures_mesh": 0.0, "parting_C6–O9_Å": 1.93, "bonded": "C to 3 Co; C to 1 Co; O to 3 Co"}, "after": {"eV_against_the_top_on_the_structures_mesh": -1.0, "parting_C6–O9_Å": 3.12, "bonded": "C to 2 Co (×3); O to 3 Co"}}, "at_the_top": {"bonds_to_the_slab_Å": {"C1–Co(s)": [2.1, 2.19, 2.24], "C4–Co(s)": [2.12], "O9–Co(s)": [1.89, 1.91, 1.96]}, "own_bonds_Å": {"C1–H2": 1.12, "C1–H3": 1.13, "C1–C4": 1.47, "C4–H5": 1.09, "C4–C6": 1.42, "C6–H7": 1.09, "C6–H8": 1.09}, "bader_charge_e": -1.03, "bader_charges_e": {"C1": -0.31, "H2": 0.03, "H3": 0.01, "C4": -0.11, "H5": 0.04, "C6": 0.11, "H7": 0.07, "H8": 0.06, "O9": -0.93}, "work_function_eV": {"clean": 5.21, "with_it": 4.33}, "d_band_centre_of_the_bonded_atoms_when_clean_eV": -1.39, "moment_of_the_cell_μB": {"clean": 106.89, "with_it": 106.17}, "largest_move_of_a_slab_atom_Å": 0.12, "wavenumbers_cm-1": "443i 109 163 202 258 330 334 399 447 460 670 729 845 923 986 1006 1053 1135 1188 1284 1358 1435 2646 2765 3035 3042 3132", "structure_Å": "C1 0.00 0.00 1.70; H2 0.92 0.55 2.04; H3 0.12 -1.09 1.96; C4 -1.25 0.57 2.22; H5 -1.25 1.61 2.54; C6 -2.31 -0.25 2.69; H7 -3.07 0.20 3.33; H8 -2.13 -1.31 2.85; O9 -3.55 -0.62 1.26; Co(s) 0.08 -1.42 0.03; Co(s) -1.16 0.75 0.12; Co(s) 1.30 0.74 0.04; Co(s) -4.92 -1.42 0.10; Co(s) -2.41 -1.47 -0.01; Co(s) -3.67 0.80 0.02"}}, "run_times": ["a search for a fragment's poses with the learned potential PET-MAD (73 atoms): 523 s on 16 vCPUs (AMD EPYC).", "a search for a step's saddles with the learned potential PET-MAD (73 atoms): 1,825 s on 16 vCPUs (Intel Xeon).", "rev-vdW-DF2 search for a saddle and its ends in our DFT code, with the learned potential PET-MAD choosing the steps, 2 runs (73 atoms): 696 to 1,286 s each on 16 vCPUs (AMD EPYC).", "rev-vdW-DF2 relaxation of a slab in our DFT code (64 atoms): 82 s on 16 vCPUs (Intel Xeon).", "rev-vdW-DF2 single point on a slab in our DFT code, with a search for lower electronic states, 3 runs (64 to 73 atoms): 138 to 294 s each on 16 vCPUs (AMD EPYC, Intel Xeon).", "r²SCAN+rVV10 single point on a slab in our DFT code, with a search for lower electronic states, 2 runs (64 to 73 atoms): 241 to 322 s each on 16 vCPUs (AMD EPYC).", "optB88-vdW single point on a slab in our DFT code, with a search for lower electronic states, 2 runs (64 to 73 atoms): 194 to 277 s each on 16 vCPUs (AMD EPYC, Intel Xeon).", "RPBE single point on a slab in our DFT code, with a search for lower electronic states, 2 runs (64 to 73 atoms): 124 to 448 s each on 16 vCPUs (AMD EPYC, Intel Xeon).", "searches for saddles and their ends with a learned potential, and not DFT (73 atoms): 16 s on one shared H100.", "rev-vdW-DF2 force constants of an adsorbate by finite differences in our DFT code, 2 runs (73 atoms): 560 to 715 s each on 16 vCPUs (AMD EPYC)."]}